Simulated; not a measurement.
{"formula": "NaPdF3", "space_group": "P2_1/m", "property": "refractive index and optical absorption", "method": {"name": "r²SCAN by independent particles, moved to HSE06's gap, without excitons, local fields, phonons or spin–orbit coupling", "program": "dft", "known_error": "In our tests on 54 crystals with direct gaps over 1.2 eV, it missed the refractive index measured below the gap by 3% on average, while Abbe numbers were about a quarter too high, and absorption near the edge was often only half the measured."}, "notes": ["If this gap lies between the filled and the empty d levels of Pd, excitations within that shell can absorb light far below it.", "The onsets share the error of HSE06's gap. We have no test on such crystals, and in our tests on nine compounds of Pd, Pt or Ir without moments, none an oxide, fluoride or chloride, HSE06 missed the measured gap by 0.3 eV on average, either way.", "Coordinates of k are in the reciprocal axes of the conventional cell."], "caution": "Some of these results are doubtful; see the notes after them.", "structure": {"cell": {"a": 3.588, "b": 6.426, "c": 6.214, "beta": 101.61}, "sites": [["Na", "2e", 0.2809, 0.25, 0.571], ["Pd", "2a", 0, 0, 0], ["F", "2e", 0.3219, 0.25, 0.9783], ["F", "4f", 0.1913, 0.5211, 0.3187]], "relaxed_in": "r²SCAN", "starting_structure": "a calculated one from the Alexandria database"}, "values": {"refractive_index_at_long_wavelengths": 1.72, "electronic_permittivity": 2.94, "refractive_index_at_589_nm": 1.79, "refractive_index_at_589_nm_by_polarisation": {"at 7° from c": 1.7, "nearly perpendicular to the bc plane": 1.77, "along b": 1.89}, "birefringence_at_long_wavelengths": 0.129, "birefringence_at_589_nm": 0.197, "abbe_number": 10, "onset_of_direct_absorption_at_1_per_μm_eV": 3.16, "onset_above_band_gap_eV": 0.33, "onset_of_direct_absorption_at_10_per_μm_eV": 3.22, "direct_absorption_at_589_nm_per_μm": 0, "efficiency_of_an_ideal_solar_cell_0.5_μm_thick_by_direct_absorption_percent": 2.7}, "ground_state": {"method": "r²SCAN", "program": "dft", "energy_above_hull_meV_per_atom": 19, "magnetic_order": "none"}, "notes_on_the_results": {"notes": ["Every transition is moved up by 1.82 eV, which makes the least direct gap 3.16 eV, as in HSE06. The band gap in HSE06 is 2.83 eV, and without phonons nothing is absorbed between the two.", "The transition across r²SCAN's least direct gap, at a point near k = (0.33, 0, −0.27), is weak: its Kane energy 2|p|²/m is 0.10 eV, as a mean over polarisations. No transition at that point up to 3.0 eV higher has a mean Kane energy of 1 eV. But absorption is strong just above that gap, so the transition across the least direct gap doesn't describe the edge.", "Some polarisation reaches 1 per μm at 3.16 eV, and at 3.80 eV all of them do, a spread of 0.64 eV. The first polarisation lies along b and the last perpendicular to the ab plane, 90° apart.", "Up to 10 eV, the mean ε₂, smoothed by 0.1 eV, has peaks of 1.1 at 3.3 eV, 3.4 at 3.9 eV, 3.2 at 7.6 eV and 3.3 at 9.3 eV.", "Sunlight (AM1.5G) offers 2.9 mA/cm² above the band gap of 2.83 eV, of which a film 500 nm thick on a mirror, with no reflection at its front, absorbs 1.2 by direct transitions. With only the radiative loss of a perfect absorber with that gap, a film's efficiency would be 2.7%. With so indirect a gap a real film also absorbs with a phonon's help, as silicon does, and could be far more efficient. That is as uncertain as the absorption near the edge.", "The shift exceeds the gap that it corrects, so the strength of the absorption near the edge is uncertain.", "The remaining notes are on the crystal's structure and ground state.", "In our tests on compounds of Rh, Ir, Pd, Pt or Au with oxygen or a halogen, so narrow a gap in r²SCAN was typically 45 to 65% narrower than HSE06's, which may itself be too wide."]}, "run_times": {"this_property": ["HSE06 single point with band energies (10 atoms, 126 k-points, bands at 8 k-points): 63 s on 16 vCPUs (Intel Xeon).", "r²SCAN single point with independent-particle optics (10 atoms, 144 k-points, 89 bands, k·p interpolation between the k-points): 64 s on 4 vCPUs (Intel Xeon).", "r²SCAN single point with independent-particle optics (10 atoms, 144 k-points, 1 k-point for the optics, 24 empty bands): 39 s on 4 vCPUs (Intel Xeon).", "Together these used 24 vCPU-minutes."]}}